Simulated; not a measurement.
{"formula": "La2Ni12P7", "space_group": "P-6", "property": "plasma frequency and Fermi velocity", "method": {"name": "r²SCAN", "program": "The DFT code and BoltzTraP2 26.3.1", "known_error": "In our tests on 28 metals, its plasma frequencies missed the measured ones by 13% in the median and were mostly too high, most of all in the magnets Fe and FeSn, at 1.7 and 2.6 times the measured."}, "notes": ["BoltzTraP2 interpolated the bands from 234 irreducible k-points. The sums over the Fermi surface are at 300 K, without spin–orbit coupling. The plasma frequency is Drude's, unscreened. All electrons are taken to have one mean free path λ, which isn't calculated. Correlations that make electrons heavier are left out."], "values": {"plasma_frequency_eV": 2.08, "rms_fermi_velocity_1e5_m_per_s": 2.27, "resistivity_times_mean_free_path_1e-16_ohm_m2": 28.0, "lowest_plasma_frequency_eV": 1.4, "highest_plasma_frequency_eV": 3.0, "resistivity_times_mean_free_path_along_best_axis_1e-16_ohm_m2": 13.9, "resistivity_times_mean_free_path_along_worst_axis_1e-16_ohm_m2": 56.9}, "structure": {"cell": {"a": 9.079, "c": 3.773}, "sites": [["La", "1a", 0, 0, 0], ["La", "1d", "1/3", "2/3", 0.5], ["Ni", "3j", 0.0965, 0.3936, 0], ["Ni", "3j", 0.3968, 0.2094, 0], ["Ni", "3k", 0.0428, 0.7579, 0.5], ["Ni", "3k", 0.5544, 0.129, 0.5], ["P", "1e", "2/3", "1/3", 0], ["P", "3j", 0.0676, 0.6333, 0], ["P", "3k", 0.2729, 0.0361, 0.5]], "relaxed_in": "r²SCAN", "starting_structure": "a calculated one from the Alexandria database"}, "ground_state": {"method": "r²SCAN", "program": "dft", "energy_above_hull_meV_per_atom": 60, "magnetic_order": "none"}, "notes_on_the_results": {"notes": ["The plasma frequency is 1.40 eV in the ab plane and 3.00 along c, with a root mean square of 2.08. On their own k-mesh, these sums have 0.41 states per eV and atom at the Fermi level.", "The resistivity times λ is 56.9 × 10⁻¹⁶ Ω m² in the ab plane and 13.9 along c, with a harmonic mean of 28.0."]}, "run_times": {"this_property": ["r²SCAN single point with band energies, 5 runs (21 atoms, 275 k-points): from 18 s (bands at 35 k-points) to 2.0 min (bands at 320 k-points) on 16 vCPUs (Intel Xeon), summing to 6.7 min.", "BoltzTraP2, band interpolation and Boltzmann transport, 3 runs (21 atoms): from 3 s (9 bands, 35 irreducible k-points) to 3 s (10 bands, 234 irreducible k-points) on 4 vCPUs (Intel Xeon), summing to 9 s.", "Together these used 1.8 vCPU-hours."]}}